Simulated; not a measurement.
{"series": "The slip by 1/3[1 -1 0 0] on (0 0 0 1) in hcp Co, by normal strain", "what_changes": "the normal strain", "about": "These values are gathered from the members' own records, and the series may have further members that aren't given here. A pair of members is compared in the methods that have both. The methods disagree on it if two put it in opposite orders, each by more than any stated margin, and it's otherwise too close to tell if one is within that margin. Signs are counted likewise. A percentage is null where the mean size is within the margin. Agreement between methods doesn't show that they're right.", "quantities": [{"quantity": "the highest energy on the straight path, in mJ/m²", "methods_and_checks": [{"for": ["−3% of normal strain", "+3% of normal strain"], "about": "The strain lies along the normal, with the plane's lattice held. The energy of slip hasn't been checked against measurements. The effect of strain or of carriers hasn't been checked against measurements."}, {"for": ["none"], "about": "The energy of slip hasn't been checked against measurements."}], "members": [{"member": "−3% of normal strain"}, {"member": "none"}, {"member": "+3% of normal strain"}]}]}